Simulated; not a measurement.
{"formula": "Ca2MgRh2Sn3", "space_group": "Cm", "property": "band gap", "method": {"name": "HSE06, without phonons or spin–orbit coupling", "program": "dft", "known_error": "In our tests HSE06 closed several narrow gaps, of up to 0.3 eV, and an optical one of 0.75 eV. A zero can also be false where the real crystal has a lower symmetry."}, "values": {"band_gap_eV": 0.0, "band_gap_with_spin_orbit_eV": null}, "structure": {"cell": {"a": 10.588, "b": 4.4, "c": 7.597, "beta": 90.61}, "sites": [["Ca", "2a", 0, 0, 0], ["Ca", "2a", 0.1287, 0, 0.5025], ["Mg", "2a", 0.4066, 0, 0.3043], ["Rh", "2a", 0.2761, 0, 0.9921], ["Rh", "2a", 0.8524, 0, 0.5118], ["Sn", "2a", 0.4187, 0, 0.6969], ["Sn", "2a", 0.7114, 0, 0.806], ["Sn", "2a", 0.7176, 0, 0.2065]], "relaxed_in": "r²SCAN", "starting_structure": "a calculated one from the Open Quantum Materials Database"}, "ground_state": {"method": "r²SCAN", "program": "dft", "energy_above_hull_meV_per_atom": 38, "band_gap_eV": 0.0, "band_gap_with_spin_orbit_eV": 0.0, "magnetic_order": "none"}, "notes_on_the_results": {"notes": ["HSE06 with spin–orbit coupling wasn't run, since so plain a metal would have no gap with it either."]}, "run_times": {"this_property": ["HSE06 single point with band energies (8 atoms, 72 k-points, bands at 6 k-points): 26 s on 16 vCPUs (AMD EPYC)."]}}